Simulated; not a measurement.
{"formula": "Sr2Au2Sn3", "space_group": "Cmcm", "property": "Mössbauer parameters", "of": {"nucleus": "119Sn"}, "method": {"name": "r²SCAN", "program": "dft", "known_error": "In our tests its isomer shifts missed 27 measured ones by 0.12 mm/s on average, and its splittings were typically a quarter off, and too large for tin(II)."}, "notes": ["The parameters are for atoms at rest. Velocities are for the γ ray of 23.87 keV. The splitting has the sign of eQVzz, for the excited level's tabulated quadrupole moment Q of −132 mb (Stone, IAEA, INDC(NDS)-0833, 2021). A site's number counts its element's sites in the structure's order.", "The isomer shift is against CaSnO₃ or SnO₂, from the density at the nucleus by a straight line that is fitted to the measured shifts of 27 sites. How well it ranks similar crystals hasn't been tested.", "Spin–orbit coupling is left out, which can move the gradients at and beside Au and Sn. In our tests it moved some heavy elements' by next to nothing, and Bi's in Bi₂Se₃ by over half.", "Where the asymmetry is near 1, the signs and Vzz's axis say little.", "The remaining notes are on the crystal's structure and ground state.", "r²SCAN puts grey tin, the reference for Sn, about 0.1 eV per atom too far below white tin, the metal (against the real difference in Mehl et al., arXiv:2010.07168). So a metal's formation energy can be about 0.1 eV too high for each Sn atom, as our fit to measured intermetallics also finds, with a wide scatter. That changes its energy above the hull only where elemental Sn is a competing phase."], "values": {"sites": {"Sn1": {"isomer_shift_mm_per_s": 1.98, "quadrupole_splitting_mm_per_s": 0.68, "Vzz_1e21_V_per_m2": 7.11, "asymmetry": 0.99}, "Sn2": {"isomer_shift_mm_per_s": 2.0, "quadrupole_splitting_mm_per_s": -0.68, "Vzz_1e21_V_per_m2": 7.22, "asymmetry": 0.92, "Vzz_axis": "towards a neighbouring Sn"}}, "mean_isomer_shift_mm_per_s": 1.99}, "structure": {"cell": {"a": 4.839, "b": 20.96, "c": 7.508}, "sites": [["Sr", "4c", 0, 0.0573, 0.25], ["Sr", "4c", 0, 0.8374, 0.25], ["Au", "8f", 0, 0.3115, 0.5585], ["Sn", "4c", 0, 0.2266, 0.25], ["Sn", "8f", 0, 0.4364, 0.064]], "relaxed_in": "r²SCAN", "starting_structure": "a calculated one from the Alexandria database"}, "ground_state": {"method": "r²SCAN", "program": "dft", "energy_above_hull_meV_per_atom": 76, "magnetic_order": "none"}, "notes_on_the_results": {"notes": ["At Sn1 the asymmetry is so near 1 that the quadrupole splitting and Vzz have no sign.", "By Löwdin's projections, Sn1's valence shell holds 1.48 s and 3.04 p electrons, of which the p orbital along the axis of Vzz holds 1.06 electrons, and the two across it 0.99 each on average; Sn2's valence shell holds 1.34 s and 2.91 p electrons, of which the p orbital along the axis of Vzz holds 0.89 electrons, and the two across it 1.01 each on average. These counts move charge from anions to cations, so they compare only between sites with like neighbours, and to about 0.03 electron. In our tests an imbalance of under 0.2 electron followed the gradient poorly. In a few test crystals an s electron was worth about +3.6 mm/s of shift, and a p electron −0.4."]}, "run_times": {"this_property": ["r²SCAN single point with electric field gradients, 2 runs (14 atoms): 14 s (560 k-points) and 18 s (240 k-points) on 16 vCPUs.", "r²SCAN single point (14 atoms, 240 k-points): 28 s on 16 vCPUs (Intel Xeon).", "Together these used 16 vCPU-minutes."]}}